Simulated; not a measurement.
{"formula": "BaSr3Ag4", "space_group": "Pm", "property": "relaxed structure and formation energy", "method": {"name": "r²SCAN", "program": "dft", "known_error": "On alloys and other crystals with few anions or none in our tests, it missed measured formation enthalpies by 0.05 eV per atom and volumes by 1.5% on average. Its competing phases and elements may have used any of our builds. Put on one zero, their energies agreed within 0.13 meV per atom in nine of ten, but about one magnetic run in fifty ended in another state."}, "notes": ["A learned potential took the relaxation's first steps, and DFT finished it. No distortion of lower symmetry was looked for, except any that an order of spins or orbitals brings, so the crystal may be unstable against one.", "The hull is built from a list of measured and predicted phases of these elements, in the same method. Most of those were relaxed by a learned potential and then loosely by DFT, which in a few left the potential's cell as it was.", "In our tests the cohesive energies of 22 transition metals missed by 0.4 eV per atom on average, and a compound carries its elements' errors in proportion.", "The states at the Fermi level are averaged over about 0.1 eV.", "A label such as Sr1 counts that element's sites, in the structure's order.", "The formation energy is relative to bcc Ba, fcc Sr (ferromagnetic in r²SCAN, unlike the real metal; the moments lower that metal by about 8 meV per Sr atom) and fcc Ag.", "The relaxed crystal is itself among the listed phases, one from the Materials Project."], "structure": {"cell": {"a": 6.443, "b": 4.812, "c": 8.448, "beta": 90.59}, "sites": [["Ba", "1a", 0, 0, 0], ["Sr", "1a", 0.239, 0, 0.4993], ["Sr", "1b", 0.5001, 0.5, 0.1418], ["Sr", "1b", 0.7378, 0.5, 0.6348], ["Ag", "1a", 0.4912, 0, 0.8471], ["Ag", "1a", 0.7458, 0, 0.3597], ["Ag", "1b", 0.261, 0.5, 0.7795], ["Ag", "1b", 0.9851, 0.5, 0.2946]], "relaxed_in": "r²SCAN", "before_relaxation": {"source": "a calculated one from the Materials Project", "space_group": "Pm", "cell": {"a": 6.451, "b": 4.92, "c": 8.371, "beta": 90.94}, "sites": [["Ba", "1a", 0, 0, 0], ["Sr", "1a", 0.2393, 0, 0.5006], ["Sr", "1b", 0.5029, 0.5, 0.1428], ["Sr", "1b", 0.7368, 0.5, 0.6367], ["Ag", "1a", 0.494, 0, 0.8524], ["Ag", "1a", 0.7456, 0, 0.3603], ["Ag", "1b", 0.2543, 0.5, 0.7801], ["Ag", "1b", 0.9921, 0.5, 0.2932]]}}, "values": {"formation_energy_eV_per_atom": -0.28, "energy_above_hull_meV_per_atom": 4, "cohesive_energy_eV_per_atom": 2.64, "band_gap_eV": 0.0, "states_at_fermi_level_per_eV_per_atom": 0.56, "unenhanced_sommerfeld_coefficient_mJ_per_K2_per_mol_of_atoms": 1.33, "density_g_per_cm3": 5.27, "volume_Å3_per_atom": 32.74, "magnetic_order": "none", "dimensions_of_bonding": 3, "is_polar": true, "nearest_neighbours_Å": {"Ag–Ag": 2.88, "Sr–Ag": 3.3, "Ba–Ag": 3.43}, "neighbours": {"Ba": "7 Ag at 3.43 to 3.51 Å and 6 Sr (2 at 4.19, 2 at 4.20 and 2 at 4.25 Å)", "Sr1": "7 Ag (1 at 3.34, 5 at 3.38 and 1 at 3.48 Å) and 6 Sr (2 at 4.17, 2 at 4.20 and 2 at 4.22 Å)", "Sr2": "7 Ag at 3.37 to 3.57 Å, 4 Ba (2 at 4.19 and 2 at 4.20 Å) and 2 Sr at 4.22 Å", "Sr3": "7 Ag at 3.30 to 3.57 Å, 4 Sr (2 at 4.17 and 2 at 4.20 Å) and 2 Ba at 4.25 Å", "Ag1, Ag3 and Ag4": "2 Ag at 2.88 to 2.91 Å (111 to 113° apart), 5 Sr at 3.30 to 3.57 Å and 2 Ba at 3.43 to 3.51 Å", "Ag2": "2 Ag at 2.91 Å (111° apart), 6 Sr at 3.35 to 3.48 Å and 1 Ba at 3.47 Å"}, "lowest_mixture_of_other_formulas": [{"formula": "SrAg", "space_group": "Pnma", "share_of_atoms": 0.75, "formation_energy_eV_per_atom": -0.289, "structure_is_from": "the Materials Project"}, {"formula": "BaAg", "space_group": "Pnma", "share_of_atoms": 0.25, "formation_energy_eV_per_atom": -0.267, "structure_is_from": "the Materials Project"}], "energy_above_that_mixture_meV_per_atom": 4}, "notes_on_the_results": {"notes": ["No lower state came from starting with parallel spins."]}, "run_times": {"relaxation_and_ground_state": ["The learned potential PET-MAD, first guess at the structure, which DFT may not use (8 atoms): 11 s on 4 vCPUs (Intel Xeon).", "r²SCAN single point, 4 runs (8 atoms): from 13 s (120 k-points, light settings) to 39 s (120 k-points, spin-polarised, light settings) on 4 vCPUs (AMD EPYC), summing to 1.8 min.", "r²SCAN single point (8 atoms, 320 k-points): 20 s on 16 vCPUs (Intel Xeon).", "r²SCAN relaxation (8 atoms, 144 k-points, 4 steps): 15 s on 16 vCPUs (AMD EPYC).", "r²SCAN single point with band energies (8 atoms, 168 k-points, bands at 250 k-points): 28 s on 16 vCPUs (AMD EPYC).", "Together these used 25 vCPU-minutes."]}}